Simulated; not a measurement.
{"formula": "GaVO2", "space_group": "R-3m", "property": "surface energy and work function", "of": {"face": "(0 0 0 1)", "termination": "half a plane of Ga, with O at 2.06 Å beneath it as cut"}, "method": {"name": "r²SCAN on a slab", "program": "dft", "known_error": "In our r²SCAN tests on four faces of Fe and Ni, work functions were 0.25 to 1.0 eV too low, and Fe's mean surface energy matched measurement; other magnets' are untested."}, "notes": ["The slab was started in the crystal's magnetic order, and no other was tried at the face.", "The surface stress is rough: in our test on one face of a metal, it went from 0.8 to 1.9 N/m with the mesh and the thickness.", "The moments are sizes, for each element's outermost atoms, however deep those lie. Each is within a sphere whose radius is about 0.4 of its atom's shortest bond, so a change in that bond at the face changes the value by that alone.", "The cut leaves half of one plane on each side, and a face that ends in a whole plane can have very different values.", "The cut breaks 14.1 Ga–O (2.06 Å) bonds per nm², for the two new faces together.", "The slab's atoms weren't shaken in DFT, so any distortion that orders the orbitals at the face may have been missed. In our tests with a U on six faces whose ions have a choice of orbitals, shaking lowered two surface energies, by 12 and 23%.", "The slab is bare and stoichiometric. A learned potential (PET-OMat) chose its cut and starting positions, from which r²SCAN relaxed it. A reconstruction may have been missed, and no other thickness was tried.", "The remaining notes are on the crystal's structure and ground state.", "Without a U, r²SCAN can turn an insulating oxide or halide with moments into a metal.", "r²SCAN can give a metal moments that are too large, or that the real one lacks, and can choose the wrong order."], "caution": "Some of these results are doubtful; see the notes after them.", "structure": {"cell": {"a": 2.861, "c": 19.016}, "sites": [["Ga", "3a", 0, 0, 0], ["V", "3b", 0, 0, 0.5], ["O", "6c", 0, 0, 0.1082]], "relaxed_in": "r²SCAN", "starting_structure": "a calculated one from the Alexandria database", "slab": {"atoms": 32, "thickness_A": 12.7, "surface_cell": {"a": 4.89, "b": 5.79, "gamma": 90.0}}}, "values": {"surface_energy_J_per_m2": 0.62, "work_function_eV": 4.27, "tensile_surface_stress_averaged_over_directions_N_per_m": -1.1, "outer_atoms_move_out_from_slab_middle_A": {"Ga": -0.42}, "moment_within_spheres_of_topmost_atoms_μB": {"V": 1.33}, "their_moment_within_spheres_in_the_crystal_μB": {"V": 1.34}}, "ground_state": {"method": "r²SCAN", "program": "dft", "energy_above_hull_meV_per_atom": 146, "magnetic_order": "antiferromagnetic"}, "notes_on_the_results": {"notes": ["Relaxing forms new Ga–O bonds of 2.10 Å in place of severed ones.", "It moves Ga atoms by up to 1.4 Å, so the values are of a face that has rearranged, and may no longer end as it was cut.", "In r²SCAN+U (U = 1 eV on V) the crystal is a metal. Here it's relaxed and cut without the U, which our slabs keep only for closed shells, or for magnets with a clear gap. The slab's d or f electrons may still have settled in other orbitals than the crystal's, which isn't checked directly.", "The remaining notes are on the crystal's structure and ground state.", "In its magnetic order, a distortion strains the crystal by up to 1.4% and shifts atoms by up to 0.07 Å, which is averaged out in the structure that is given."]}, "run_times": {"this_property": ["The learned potential PET-OMat, first guess at the structure, which DFT may not use (16 atoms): 9 s on 4 vCPUs (Intel Xeon).", "The learned potential PET-OMat, screening and relaxations of candidate slabs, 4 runs: from 97 s (at most 96 atoms, 1 face) to 5.7 min (at most 147 atoms, 2 faces) on 16 vCPUs, summing to 14 min.", "r²SCAN relaxation in a fixed cell (32 atoms, 56 k-points, spin-polarised, cell with vacuum, 7 steps): 2.6 min on 16 vCPUs (AMD EPYC).", "r²SCAN single point, 2 runs (spin-polarised): 65 s (16 atoms, 1,320 k-points) and 1.8 min (32 atoms, 120 k-points, cell with vacuum) on 16 vCPUs (AMD EPYC).", "r²SCAN single point (16 atoms, 1,280 k-points, spin-polarised): 8 s on one H100 GPU.", "r²SCAN relaxation in a fixed cell, 2 runs (96 atoms, 21 k-points, spin-polarised, cell with vacuum): 13 min (10 steps) and 16 min (22 steps) on 16 vCPUs.", "r²SCAN single point, 3 runs (spin-polarised): from 1.7 min (32 atoms, 700 k-points) to 8.4 min (96 atoms, 40 k-points, cell with vacuum) on 16 vCPUs (AMD EPYC), summing to 18 min.", "Together these used 18 vCPU-hours and 8 s of an H100.", "These runs were for 3 cuts of its faces together."]}}